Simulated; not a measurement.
{"formula": "LaAm3N4", "space_group": "Cmmm", "property": "magnetic ground state among collinear orders", "method": {"name": "r²SCAN", "program": "dft", "known_error": "On compounds of Ce, Yb and the actinides in our tests, it told rightly whether a magnet has a net moment or is an antiferromagnet in 29 of 41, and gave moments to 30 of 43 that have no magnetic order."}, "notes": ["The moments are spins alone, and a site's is that within a sphere whose radius is about 0.4 of its atom's shortest bond.", "A label such as Am1 counts that element's sites, in the structure's order.", "The values with spin–orbit coupling rest on a further run, with no atom moved and the spins started along c. All the others leave it out.", "The polarisation is averaged over about 0.1 eV.", "Nearly all the compounds of Am from which the hull is built are copies of like elements' compounds, so a missing competing phase is likelier than usual.", "A partly filled 5f shell has several states in r²SCAN, and a calculation can end in one that is up to 0.1 eV per atom above the lowest, with another gap and another ranking of the magnetic orders. In our tests, r²SCAN's volumes for metals with moments on americium ran from 4 to 15% too large. In our tests against measurement, r²SCAN bound trivalent americium too weakly, by about 0.8 eV for each Am atom, and tetravalent by 0.4. So it can make americium divalent where it really isn't.", "The moments on americium are the spins alone, without the orbital moment. In trivalent americium, the usual kind, the orbital moment cancels the spin, so americium may really have no moment.", "The fillings of the 5f orbitals in these states weren't compared, so some of the difference between them may not be a coupling of the spins.", "r²SCAN can give a metal moments that are too large, or that the real one lacks, and can choose the wrong order."], "caution": "Some of these results are doubtful; see the notes after them.", "values": {"magnetic_order": "ferromagnetic", "kind_of_order_is_decided_in_this_method": true, "net_moment_μB_per_formula_unit": 18.0, "magnetisation_T": 1.61, "site_moments_μB": {"La": 0.08, "Am1": 5.4, "Am2": 5.67, "N1": -0.29, "N2": -0.34}, "spin_polarisation_at_fermi_level_percent": 99, "whole_band_gap_of_the_insulating_spin_eV": 1.03, "with_spin_orbit": {"sizes_of_spin_moments_μB": {"Am": {"from": 5.17, "to": 5.44}, "N": 0.28}, "net_spin_moment_μB_per_formula_unit": 17.47}, "without_it_on_the_same_k_points": {"sizes_of_spin_moments_μB": {"Am": {"from": 5.4, "to": 5.67}, "N": 0.32}, "net_spin_moment_μB_per_formula_unit": 18.0}, "list_of_orders": [{"order": "parallel spins", "energy_meV_per_magnetic_atom": 0}, {"order": "spins opposed in none of the Am1–Am1 pairs at 3.58 Å, 1/4 of the Am2–Am2 pairs at 3.58 Å, 1/4 of the Am1–Am2 pairs at 3.59 Å and half of the Am2–Am2 pairs at 5.07 Å", "energy_meV_per_magnetic_atom": 119}, {"order": "spins opposed in none of the Am1–Am1 pairs at 3.58 Å, none of the Am2–Am2 pairs at 3.58 Å, half of the Am1–Am2 pairs at 3.59 Å and 1/3 of the Am2–Am2 pairs at 5.07 Å", "energy_meV_per_magnetic_atom": 126}, {"order": "spins opposed in none of the Am1–Am1 pairs at 3.58 Å, half of the Am2–Am2 pairs at 3.58 Å, half of the Am1–Am2 pairs at 3.59 Å and all of the Am2–Am2 pairs at 5.07 Å", "energy_meV_per_magnetic_atom": 194}]}, "structure": {"cell": {"a": 7.168, "b": 10.149, "c": 3.58}, "sites": [["La", "2a", 0, 0, 0], ["Am", "2b", 0.5, 0, 0], ["Am", "4f", 0.25, 0.25, 0.5], ["N", "4h", 0.2655, 0, 0.5], ["N", "4i", 0, 0.2584, 0]], "relaxed_in": "r²SCAN", "starting_structure": "a guess, made by putting other elements into another crystal's structure, with its cell estimated from like compounds, by learned potentials and a fit to DFT's volumes"}, "ground_state": {"method": "r²SCAN", "program": "dft", "energy_above_hull_meV_per_atom": 25}, "notes_on_the_results": {"notes": ["By their coarse meshes of k-points, the list's energies can be several meV off.", "The pairs that N bridges at over 140° are Am–N–Am at 5.07 Å (175 to 176°).", "This is the lowest state found from ten collinear starts. The list's distances and energies, per Am, are from rougher runs with fewer k-points, on the structure relaxed from parallel spins. With the two compared states relaxed and with the full k-points, the best other state lies 102 meV per Am higher. The list leaves out further states, from +179 up.", "It is a half-metal, with its gap in the minority spin. DFT can miss strong correlation in the 5f bands of americium, so the real states at the Fermi level may be quite different.", "Spin–orbit coupling takes the ground state's density of states at the Fermi level from 0.58 to 0.97 per eV per atom. So large a change may come from a sharp peak, and is then unreliable."]}}